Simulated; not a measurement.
{"formula": "RbSmS2", "space_group": "R-3m", "property": "electronic permittivity and Born charges", "method": {"name": "HSE06 perturbation theory, with the ions held, on the structure from r²SCAN+rVV10", "program": "our DFT code", "known_error": "In our tests of HSE06 on 19 crystals without moments, the electronic permittivity was typically 2% from the measured one, and at worst 35% too low, but no tested crystal had 4f in the core."}, "notes": ["The indices and the reflectance, at normal incidence, hold well below the gap and above the vibrations, and the polarisability is by Clausius and Mossotti's relation. A single permittivity is a mean over directions, and the single index and the reflectance follow from the mean electronic permittivity. The principal indices are listed lowest first, and the birefringence is their spread.", "Tensors have x along a and y in the plane of a and b, and a Born tensor is that of the atom at its site's listed position, with a row for each direction of the field.", "The structure's stability wasn't tested in HSE06.", "The remaining notes are on the crystal's structure and ground state.", "Sm is calculated as trivalent, with its 4f electrons held in the core, so their moment and levels are left out. Its PAW file is pslibrary's, regenerated with an added f projector that was set by agreement with VASP.", "Sm's empty 4f level may really lie below the conduction band, and narrow the gap.", "The gap in r²SCAN+rVV10 is usually too narrow, unless a real 4f level lies inside it."], "caution": "Some of these results are doubtful; see the notes after them.", "values": {"electronic_permittivity": 4.39, "refractive_index": 2.09, "principal_refractive_indices": [1.949, 2.163, 2.163], "birefringence": 0.214, "reflectance_below_the_gap": 0.125, "electronic_polarisability_Å3_per_formula_unit": 14.3, "electronic_permittivity_tensor": [[4.68, 0, 0], [0, 4.68, 0], [0, 0, 3.8]], "born_charges_e": [{"site": "Rb", "mean": 1.29, "tensor": [[1.04, 0, 0], [0, 1.04, 0], [0, 0, 1.8]]}, {"site": "Sm", "mean": 3.57, "tensor": [[4.34, 0, 0], [0, 4.34, 0], [0, 0, 2.02]]}, {"site": "S", "mean": -2.43, "tensor": [[-2.69, 0, 0], [0, -2.69, 0], [0, 0, -1.91]]}]}, "structure": {"cell": {"a": 4.132, "c": 22.868}, "sites": [["Rb", "3a", 0, 0, 0], ["Sm", "3b", 0, 0, 0.5], ["S", "6c", 0, 0, 0.2326]], "relaxed_in": "r²SCAN+rVV10", "starting_structure": "a measured one from the Crystallography Open Database"}, "ground_state": {"method": "r²SCAN+rVV10", "program": "our DFT code", "energy_above_hull_meV_per_atom": 0, "magnetic_order_without_4f_moments": "none"}, "notes_on_the_results": {"notes": ["The field's k-mesh was a little too coarse. So HSE06's response is corrected by two thirds of the change that r²SCAN shows from that mesh to a converged one, since HSE06's electronic permittivity changed by about that share in our tests. Uncorrected, the mean electronic permittivity is 4.36."]}, "run_times": {"this_property": ["Our DFT code, HSE06 single point (4 atoms, 25 k-points): 12 s on 16 vCPUs (AMD EPYC).", "Our DFT code, HSE06 DFPT permittivity and Born charges with their ground state, 2 runs (4 atoms): 2.0 min (25 k-points) and 5.6 min (100 k-points) on 16 vCPUs (AMD EPYC).", "Our DFT code, r²SCAN DFPT permittivity and Born charges with their ground state, 2 runs (4 atoms, 100 k-points): 24 s and 2.1 min (240-point k-mesh for the field's response in a reduced basis, 1,120-point k-mesh for the sum of the electric susceptibility) on 4 vCPUs.", "Together these used 2.3 vCPU-hours."]}}